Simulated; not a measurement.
{"formula": "Ba(OH)Cl·2H2O", "space_group": "P4/nmm", "property": "band gap under pressure", "method": {"name": "r²SCAN+rVV10, from cells of slightly less and more volume with the shape and atoms relaxed, at 0 K", "program": "dft", "known_error": "In our tests of r²SCAN on nine mostly stiff crystals without moments, the gap's dE/d ln V was on average 1.0 eV from the measured one and its dE/dP 7 meV per GPa, though a soft crystal's error per GPa can be many times that."}, "notes": ["Its molecules, chains or layers are only weakly bound to one another, so the modulus, and any slope per GPa, is rough.", "The remaining notes are on the crystal's structure and ground state.", "The gap in r²SCAN+rVV10 is typically 20 to 30% too narrow, by our tests."], "values": {"gap_slope_with_pressure_meV_per_GPa": -52.6, "gap_slope_with_log_volume_eV": 1.61, "least_direct_gap_slope_with_log_volume_eV": 1.61, "hydrostatic_bulk_modulus_GPa": 30.6}, "structure": {"origin_choice": 2, "cell": {"a": 4.484, "c": 11.306}, "sites": [["Ba", "2c", 0.25, 0.25, 0.1828], ["O", "2c", 0.25, 0.25, 0.5616], ["O", "4f", 0.75, 0.25, 0.3252], ["H", "2c", 0.25, 0.25, 0.4767], ["H", "8i", 0.25, 0.5691, 0.6218], ["Cl", "2c", 0.25, 0.25, 0.9022]], "relaxed_in": "r²SCAN+rVV10", "starting_structure": "a calculated one from the Materials Project"}, "ground_state": {"method": "r²SCAN+rVV10", "program": "dft", "energy_above_hull_meV_per_atom": 0, "band_gap_eV": 5.46, "magnetic_order": "none"}, "notes_on_the_results": {"notes": ["With 2% less and more volume (steps of 0.02 in ln V), and the shape and atoms relaxed, the pressure changes by +0.67 and −0.56 GPa, which is a bulk modulus of 30.6 GPa. Each 1% of volume changes a by 0.24% and c by 0.53%.", "The r²SCAN+rVV10 gap changes by −31 meV when squeezed and by +34 meV when stretched, so dE/d ln V is 1.61 eV and dE/dP is −52.6 meV per GPa.", "The gap stays direct, so the least direct gap has nearly the same slope."]}, "run_times": {"this_property": ["r²SCAN+rVV10 relaxation in a fixed cell, 7 runs (20 atoms, 196 k-points): from 7 s (1 step) to 15 s (6 steps) on 16 vCPUs (AMD EPYC), summing to 73 s.", "r²SCAN+rVV10 single point with band energies, 3 runs (20 atoms, bands at 30 k-points): from 6 s to 9 s (both of those: 36 k-points) on 16 vCPUs (AMD EPYC), summing to 23 s.", "Together these used 26 vCPU-minutes."]}}